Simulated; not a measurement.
{"formula": "CaZr(SO4)3", "space_group": "R3c", "property": "refractive index and optical absorption", "method": {"name": "r²SCAN by independent particles, moved to HSE06's gap, without excitons, local fields, phonons or spin–orbit coupling", "program": "dft", "known_error": "In our tests on 54 crystals with direct gaps over 1.2 eV, it missed the refractive index measured below the gap by 3% on average, while Abbe numbers were about a quarter too high, and absorption near the edge was often only half the measured."}, "notes": ["The remaining notes are on the crystal's structure and ground state.", "The gap in r²SCAN is typically 20 to 30% too narrow, by our tests."], "structure": {"cell": {"a": 8.993, "c": 23.618}, "sites": [["Ca", "6a", 0, 0, -0.0044], ["Zr", "6a", 0, 0, 0.2075], ["S", "18b", 0.0682, 0.3731, 0.2728], ["O", "18b", 0.0283, 0.2073, 0.5582], ["O", "18b", 0.0747, 0.2132, 0.2585], ["O", "18b", 0.0958, 0.4373, 0.6237], ["O", "18b", 0.1906, 0.4527, 0.3218]], "relaxed_in": "r²SCAN", "starting_structure": "a calculated one from the Materials Project"}, "values": {"refractive_index_at_long_wavelengths": 1.57, "electronic_permittivity": 2.46, "refractive_index_at_589_nm": 1.59, "birefringence_at_long_wavelengths": 0.0, "birefringence_at_589_nm": 0.0, "abbe_number": 49, "onset_of_direct_absorption_at_1_per_μm_eV": 5.94, "onset_above_band_gap_eV": 0.03, "onset_of_direct_absorption_at_10_per_μm_eV": 6.13, "direct_absorption_at_589_nm_per_μm": 0, "efficiency_of_an_ideal_solar_cell_0.5_μm_thick_by_direct_absorption_percent": 0.0}, "ground_state": {"method": "r²SCAN", "program": "dft", "energy_above_hull_meV_per_atom": 2, "magnetic_order": "none"}, "notes_on_the_results": {"notes": ["Every transition is moved up by 1.21 eV, which makes the least direct gap 5.93 eV, as in HSE06. The band gap in HSE06 is 5.91 eV, and without phonons nothing is absorbed between the two.", "The transition across r²SCAN's least direct gap, at Γ, is weak: its Kane energy 2|p|²/m is 0.06 eV, as a mean over polarisations (0.04 across c and 0.10 along c). Several states lie at each end, and the Kane energy is summed over those at one end. The first transition at that point whose mean Kane energy is 1 eV or more lies 0.42 eV higher.", "The polarisations' onsets lie close together: their spread, from where one reaches 1 per μm to where all do, is 0.04 eV.", "Up to 13 eV, the mean ε₂, smoothed, has peaks of 3.0 at 6.6 eV, 1.4 at 8.5 eV, 2.3 at 10.6 eV and 2.9 at 12.2 eV.", "The onsets share the error of HSE06's gap. In our tests on crystals other than halides to which it gave 4 to 6 eV, HSE06 missed 14 measured band gaps by 0.4 eV on average, nearly always too narrow, and 28 edges of absorption by as much, either way."]}, "run_times": {"this_property": ["HSE06 single point with band energies (34 atoms, 16 k-points, bands at 2 k-points): 63 s on 16 vCPUs (AMD EPYC).", "r²SCAN single point with independent-particle optics, 2 runs (34 atoms, 50 k-points): 56 s (1 k-point for the optics, 89 empty bands) and 15 min (132 empty bands) on 4 vCPUs (AMD EPYC).", "Together these used 81 vCPU-minutes."]}}